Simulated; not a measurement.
{"formula": "Zr2Ti2BiAs", "space_group": "I4mm", "property": "magnetic moments under pressure", "method": {"name": "r²SCAN, from cells of slightly less and more volume with the shape and atoms relaxed, at 0 K", "program": "dft", "known_error": "In our tests of r²SCAN on three strongly magnetic metals, the net moment's fall with pressure was within 12% of the measured one in two of them, but three times too small in YFe₂, and in 29 crystals whose d ln m/d ln V was 1 or more, another meta-GGA found no magnetic order in half, and typically differed by a factor of two in the rest."}, "notes": ["The values leave out spin–orbit coupling."], "caution": "Some of these results are doubtful; see the notes after them.", "structure": {"cell": {"a": 3.907, "c": 15.523}, "sites": [["Zr", "2a", 0, 0, 0], ["Zr", "2a", 0, 0, 0.3628], ["Ti", "4b", 0, 0.5, 0.1641], ["Bi", "2a", 0, 0, 0.8022], ["As", "2a", 0, 0, 0.5432]], "relaxed_in": "r²SCAN", "starting_structure": "a calculated one from the Open Quantum Materials Database"}, "values": {"log_moment_slope_with_log_volume": null, "hydrostatic_bulk_modulus_GPa": 118}, "ground_state": {"method": "r²SCAN", "program": "dft", "energy_above_hull_meV_per_atom": 36, "magnetic_order": "antiferromagnetic", "kind_of_order_is_decided_in_this_method": false}, "notes_on_the_results": {"notes": ["With 2% less and more volume (steps of 0.02 in ln V), and the shape and atoms relaxed, in the same magnetic order, the pressure changes by +2.42 and −2.28 GPa, which is a bulk modulus of 118 GPa. Each 1% of volume changes a by 0.39% and c by 0.21%.", "The integral of the spin density's size, which is 0.16 μB per atom, changes by −45.48% when squeezed and by +23.94% when stretched. Those make no single slope, as where the spin state changes. The squeezed side alone gives a d ln m/d ln V of 22.74 and the stretched side 11.97, and neither counts as a result.", "The remaining notes are on the crystal's structure and ground state.", "The magnetic order is undecided, since the lowest states are too close to rank with confidence. Only some starts reach its moments, and DFT often gives such a metal moments that the real one lacks, so this one's may not be real.", "In its magnetic order, a distortion strains the crystal by up to 0.3% and shifts atoms by up to 0.01 Å, which is averaged out in the structure that is given."]}, "run_times": {"this_property": ["r²SCAN relaxation in a fixed cell, 11 runs (12 atoms, 450 k-points, spin-polarised): from 67 s (3 steps) to 9.1 min (4 steps) on 16 vCPUs, summing to 42 min."]}}